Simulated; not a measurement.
{"formula": "Sc4Mg3Bi", "space_group": "C2/m", "property": "relaxed structure and formation energy", "method": {"name": "r²SCAN", "program": "our DFT code", "known_error": "On alloys and other crystals with few anions or none in our tests, it missed measured formation enthalpies by 0.05 eV per atom and volumes by 1.5% on average. Its competing phases and elements may have used any of our builds. Put on one zero, their energies agreed within 0.13 meV per atom in nine of ten, but about one magnetic run in fifty ended in another state."}, "notes": ["A learned potential took the relaxation's first steps, and DFT finished it. No distortion of lower symmetry was looked for, except any that an order of spins or orbitals brings, so the crystal may be unstable against one.", "The values with spin–orbit coupling rest on a further run, with no atom moved and the spins started along c. All the others leave it out. In our tests on six compounds, our DFT code and VASP differed by 0.01 eV per atom on average in the coupling's effect on the formation energy.", "The hull is built from a list of measured and predicted phases of these elements, in the same method. Most of those were relaxed by a learned potential and then loosely by DFT, which in a few left the potential's cell as it was.", "In our tests the cohesive energies of 22 transition metals missed by 0.4 eV per atom on average, and a compound carries its elements' errors in proportion.", "Without spin–orbit coupling, which lowers free atoms of Tl, Pb, Bi and Po, the cohesive energy is too high.", "The states at the Fermi level are averaged over about 0.1 eV.", "A label such as Sc1 counts that element's sites, in the structure's order.", "The formation energy is relative to hcp Sc (ferromagnetic in r²SCAN, unlike the real metal; the moments lower that metal by about 40 meV per Sc atom), hcp Mg and rhombohedral Bi.", "Our list of phases has no other structure of this formula, so none was compared."], "caution": "Some of these results are doubtful; see the notes after them.", "values": {"formation_energy_eV_per_atom": -0.202, "energy_above_hull_meV_per_atom": 69, "cohesive_energy_eV_per_atom": 3.14, "band_gap_eV": 0.0, "states_at_fermi_level_per_eV_per_atom": 0.78, "unenhanced_sommerfeld_coefficient_mJ_per_K2_per_mol_of_atoms": 1.83, "density_g_per_cm3": 4.09, "volume_Å3_per_atom": 23.44, "magnetic_order": "antiferromagnetic", "kind_of_order_is_decided_in_this_method": true, "net_moment_μB_per_formula_unit": 0.0, "formation_energy_with_spin_orbit_eV_per_atom": -0.188, "band_gap_with_spin_orbit_eV": 0.0, "states_at_fermi_level_with_spin_orbit_per_eV_per_atom": 0.78, "dimensions_of_bonding": 3, "is_polar": false, "nearest_neighbours_Å": {"Sc–Mg": 3.13, "Mg–Mg": 3.17, "Sc–Bi": 3.18}, "neighbours": {"Sc1": "3 Bi (1 at 3.18 and 2 at 3.19 Å), 4 Sc (2 at 3.18 and 2 at 3.24 Å) and 5 Mg at 3.19 to 3.32 Å", "Sc2": "7 Mg at 3.13 to 3.25 Å, 1 Bi at 3.18 Å and 4 Sc (2 at 3.24 and 2 at 3.30 Å) [cuboctahedron]", "Mg1": "4 Mg at 3.17 Å and 8 Sc (4 at 3.18, 2 at 3.23 and 2 at 3.25 Å) [cuboctahedron]", "Mg2": "8 Sc at 3.13 to 3.32 Å, 2 Mg at 3.17 Å and 2 Bi at 3.32 Å [cuboctahedron]", "Bi": "8 Sc (4 at 3.18 and 4 at 3.19 Å) and 4 Mg at 3.32 Å [cuboctahedron]"}, "lowest_mixture_of_other_formulas": [{"formula": "Sc2Bi", "space_group": "P4/nmm", "share_of_atoms": 0.375, "formation_energy_eV_per_atom": -0.66, "structure_is_by_analogy": true}, {"formula": "ScMg", "space_group": "Pm-3m", "share_of_atoms": 0.375, "formation_energy_eV_per_atom": -0.039, "structure_is_from": "the Materials Project"}, {"formula": "ScMg3", "space_group": "P6_3/mmc", "share_of_atoms": 0.25, "formation_energy_eV_per_atom": -0.033, "structure_is_from": "the Materials Project"}], "energy_above_that_mixture_meV_per_atom": 69}, "structure": {"cell": {"a": 10.067, "b": 4.541, "c": 9.256, "beta": 117.59}, "sites": [["Sc", "4i", 0.2484, 0, 0.3787], ["Sc", "4i", 0.2498, 0, 0.8703], ["Mg", "2a", 0, 0, 0], ["Mg", "4i", 0.4974, 0, 0.237], ["Bi", "2c", 0, 0, 0.5]], "relaxed_in": "r²SCAN", "before_relaxation": {"source": "a calculated one from the Alexandria database", "space_group": "R-3m", "cell": {"a": 5.091, "c": 24.959}, "sites": [["Sc", "6c", 0, 0, 0.1236], ["Sc", "6c", 0, 0, 0.3741], ["Mg", "3a", 0, 0, 0], ["Mg", "6c", 0, 0, 0.2548], ["Bi", "3b", 0, 0, 0.5]]}}, "notes_on_the_results": {"notes": ["The crystal's relaxation began in space group R-3m with 8 atoms in the primitive cell, and didn't keep that symmetry.", "Only some starts reach its moments, and DFT often gives such a metal moments that the real one lacks, so this one's may not be real.", "Against the structure on which the magnetic orders were first compared, the lowest one's relaxation strains the crystal by up to 21.6% and shifts atoms by up to 0.07 Å."]}, "run_times": {"relaxation_and_ground_state": ["The learned potential PET-MAD, first guess at the structure, which DFT may not use (8 atoms): 13 s on 4 vCPUs (Intel Xeon).", "Our DFT code, r²SCAN single point, 12 runs: from 4 s (8 atoms, 196 k-points, light settings) to 32 s (16 atoms, 98 k-points, spin-polarised, light settings) on 4 vCPUs (AMD EPYC), summing to 2.1 min.", "Our DFT code, r²SCAN single point, 8 runs: from 6 s (16 atoms, 128 k-points, light settings) to 47 s (16 atoms, 240 k-points, spin-polarised) on 16 vCPUs, summing to 3.5 min.", "Our DFT code, r²SCAN relaxation, 6 runs (spin-polarised): from 14 s (8 atoms, 196 k-points, 6 steps) to 2.4 min (16 atoms, 120 k-points, 12 steps) on 16 vCPUs (AMD EPYC), summing to 4.1 min.", "Our DFT code, r²SCAN single point with band energies (16 atoms, 250 k-points, bands at 184 k-points, spin-polarised): 52 s on 16 vCPUs (AMD EPYC).", "Our DFT code, r²SCAN single point with density of states (16 atoms, 60 k-points, 480-point k-mesh for the density of states, spin-polarised): 19 s on 16 vCPUs (AMD EPYC).", "Our DFT code, r²SCAN+SOC single point with density of states (16 atoms, 60 k-points, 480-point k-mesh for the density of states): 1.9 min on 16 vCPUs (AMD EPYC).", "Together these used 3.0 vCPU-hours."]}}